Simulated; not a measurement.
{"formula": "BaWO4", "space_group": "P2_1/c", "property": "band gap under pressure", "method": {"name": "r²SCAN, from cells of slightly less and more volume with the shape and atoms relaxed, at 0 K", "program": "dft", "known_error": "In our tests of r²SCAN on nine mostly stiff crystals without moments, the gap's dE/d ln V was on average 1.0 eV from the measured one and its dE/dP 7 meV per GPa, though a soft crystal's error per GPa can be many times that."}, "notes": ["The slopes leave out spin–orbit coupling, which can change them.", "The remaining notes are on the crystal's structure and ground state.", "A real form can lie above another if it is made at high pressure or temperature. DFT can also misrank two forms, as r²SCAN puts rutile above anatase, and hcp Co above bcc.", "In a wide-gap oxide of Ti, V, Nb, Ta, Mo or W, the gap in r²SCAN is typically 0 to 15% below the measured edge of absorption, by our tests."], "caution": "Some of these results are doubtful; see the notes after them.", "structure": {"cell": {"a": 7.513, "b": 7.168, "c": 14.758, "beta": 116.23}, "sites": [["Ba", "4e", -0.0002, 0.1539, 0.1574], ["Ba", "4e", 0.4969, 0.5633, 0.8536], ["W", "4e", 0.0112, 0.1563, 0.4186], ["W", "4e", 0.4269, 0.5546, 0.5838], ["O", "4e", 0.1237, 0.0736, 0.5746], ["O", "4e", 0.1437, 0.7515, 0.7056], ["O", "4e", 0.1606, 0.1358, 0.974], ["O", "4e", 0.1779, 0.0232, 0.3875], ["O", "4e", 0.2235, 0.7264, 0.5465], ["O", "4e", 0.3797, 0.0856, 0.1718], ["O", "4e", 0.374, 0.1885, 0.83], ["O", "4e", 0.4223, 0.635, 0.4464]], "relaxed_in": "r²SCAN", "starting_structure": "a calculated one from the Materials Project"}, "values": {"gap_slope_with_pressure_meV_per_GPa": -44.6, "gap_slope_with_log_volume_eV": 2.55, "least_direct_gap_slope_with_log_volume_eV": null, "hydrostatic_bulk_modulus_GPa": 57.2}, "measured": ["Measured on BaWO4 (I41/a): bulk modulus 57 GPa.", "Measured on BaWO4 (scheelite, I41/a): bulk modulus 52 GPa (300 K, powder x-ray diffraction under pressure).", "Measured on BaWO4 (scheelite, I41/a): pressure slope of the gap 8.9 meV/GPa (direct gap)."], "ground_state": {"method": "r²SCAN", "program": "dft", "energy_above_hull_meV_per_atom": 35, "band_gap_eV": 4.11, "band_gap_with_spin_orbit_eV": 4.05, "magnetic_order": "none"}, "notes_on_the_results": {"notes": ["With 2% less and more volume (steps of 0.02 in ln V), and the shape and atoms relaxed, the pressure changes by +1.33 and −0.96 GPa, which is a bulk modulus of 57.2 GPa. Each 1% of volume changes a by 0.18%, b by 0.35% and c by 0.07%, and the angles too.", "The r²SCAN gap changes by −51 meV when squeezed and by +51 meV when stretched, so dE/d ln V is 2.55 eV and dE/dP is −44.6 meV per GPa.", "The least direct gap changes by −52 meV when squeezed and by +16 meV when stretched. Those make no single slope. The squeezed side alone gives a dE/d ln V of 2.58 eV and the stretched side 0.81, and neither counts as a result.", "The remaining notes are on the crystal's structure and ground state.", "The crystal lies 35 meV per atom above another structure of this formula, one from the Materials Project in space group I4_1/a."]}, "run_times": {"this_property": ["r²SCAN relaxation in a fixed cell, 9 runs (48 atoms, 60 k-points): from 59 s (4 steps) to 92 s (6 steps) on 16 vCPUs (AMD EPYC), summing to 11 min.", "r²SCAN single point with band energies, 3 runs (48 atoms, 18 k-points, bands at 41 k-points): 27 to 34 s each on 16 vCPUs (AMD EPYC), summing to 92 s.", "Together these used 3.3 vCPU-hours."]}}